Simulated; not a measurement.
{"material": "amorphous Si₆₀B₃₂Al₈ oxynitride with 50% N", "nominal_atomic_percent": {"Al": 3.28, "B": 13.11, "N": 29.51, "O": 29.51, "Si": 24.59}, "how_its_cells_were_made": "The learned potential PET-MAD-S 1.6 cooled 6 melts of about 100 atoms (starting temperature 3800 to 4300 K) at 100 to 120 K/ps, with its pressure corrected to DFT's, to 45% of their starting temperature, and then to 300 K in a few ps. VASP, in r²SCAN+rVV10 without spin, then relaxed each glass's atoms and volume at 0 K. Springs kept the hot anions from pairing. So fast a quench leaves more disorder than a real glass has, and the composition may really crystallise or unmix.", "caution": "Some of these results are doubtful; see the notes after them.", "cell": "Number 4 of 6. One cell's values scatter about the glass's.", "atoms_in_the_cell": {"Al": 3, "B": 14, "N": 29, "O": 30, "Si": 24}, "structure": {"method": "A learned potential's quench, last relaxed in r²SCAN+rVV10 by our DFT code.", "cubic_cell_side_angstrom": 10.811, "positions_angstrom": {"Al": [[8.23, 9.58, 5.47], [7.18, 1.4, 6.83], [5.72, 6.26, 2.65]], "B": [[0.38, 7.43, 4.22], [1.15, 3.79, 2.46], [4.5, 8.25, 3.66], [8.07, 8.6, 8.11], [9.76, 0.72, 5.94], [5.55, 0.11, 4.93], [1.03, 7.58, 2.35], [6.8, 7.84, 10.01], [5.52, 1.6, 3.16], [1.56, 4.87, 6.21], [7.24, 2.46, 1.33], [1.39, 5.2, 8.94], [0.21, 3.91, 7.16], [4.32, 10.63, 2.57]], "N": [[6.72, 2.91, 7.9], [5.5, 0.17, 3.4], [4.81, 7.87, 2.35], [10.57, 7.88, 3.05], [1.14, 4.97, 7.58], [3.1, 8.41, 10.4], [0.21, 5.35, 9.78], [0.13, 8.85, 10.36], [4.42, 2.36, 3.7], [8.21, 4.57, 9.85], [10.08, 10.17, 5.78], [10.1, 3.36, 8.12], [4.32, 5.36, 3.41], [2.28, 4.02, 3.29], [1.87, 8.74, 1.9], [5.48, 8.24, 10.35], [8.01, 7.32, 10.77], [4.27, 8.48, 4.91], [10.81, 10.65, 2.86], [6.51, 5.3, 1.21], [8.22, 8.21, 6.72], [8.92, 1.11, 7.06], [6.76, 0.06, 5.68], [9.48, 5.2, 1.37], [2.99, 0.14, 3.06], [10.8, 3.24, 3.03], [0.61, 3.85, 5.77], [8.91, 9.32, 9.06], [4.21, 0.31, 5.59]], "O": [[4.28, 3.63, 1.29], [4.45, 10.22, 1.26], [10.03, 1.71, 5.04], [6.96, 8.03, 8.68], [6.53, 4.03, 5.44], [8.28, 3.97, 3.58], [4.24, 6.8, 8.36], [1.59, 6.73, 3.53], [8.39, 9.32, 3.77], [4.53, 4.44, 7.33], [6.52, 2.82, 0.07], [6.44, 2.18, 2.33], [4.02, 9.23, 7.72], [2.05, 9.65, 5.83], [0.64, 8.97, 7.8], [1.83, 1.75, 4.79], [9.33, 6.12, 7.96], [0.37, 7.66, 5.52], [10.78, 0.58, 8.91], [8.56, 2.65, 1.4], [8.7, 5.65, 5.55], [1.19, 4.2, 1.15], [8.51, 1.84, 9.59], [6.93, 6.26, 3.85], [1.01, 6.81, 1.04], [5.13, 4.68, 9.78], [2.52, 5.57, 5.58], [6.84, 5.72, 7.34], [8.98, 9.39, 1.27], [2.66, 5.1, 9.44]], "Si": [[4.43, 8.65, 0.84], [9.66, 1.69, 8.42], [2.73, 5.54, 3.98], [3.28, 1.19, 4.42], [0.53, 9.18, 6.19], [5.5, 4.21, 0.44], [9.65, 9.41, 2.79], [9.3, 3.75, 2.38], [9.18, 8.65, 10.67], [4.22, 8.25, 9.05], [4.09, 5.25, 8.67], [6.14, 4.29, 7.01], [10.58, 9.74, 8.91], [7.48, 3.08, 9.42], [0.45, 2.62, 4.61], [7.57, 5.01, 4.58], [8.02, 5.66, 0.44], [0.21, 5.36, 0.64], [8.22, 6.52, 6.85], [1.56, 8.33, 0.26], [9.62, 4.85, 8.91], [3.66, 9.55, 6.1], [3.92, 3.78, 2.89], [1.53, 10.23, 2.63]]}}, "density": {"method": "The volume that VASP's r²SCAN+rVV10 gave after the learned potential's quench.", "known_error": "It was 4% from the measured density (root mean square) in 45 oxide glasses and dense films.", "g_per_cm3": 2.36}, "thermal_conductivity": {"method": "Calculated by the harmonic theory of Allen and Feldman, in r²SCAN+rVV10 without spin, by our plane-wave PAW DFT code. That relaxed the cell's atoms again at its volume, to 0.003 eV/Å, and found its force constants by perturbation theory, at 500 eV and Γ. They were interpolated to 4×4×4 wavevectors, with the long-ranged forces of the Born charges. A mode's diffusivity sums its couplings to the others by the heat flux, and we gave that sum's delta function a Gaussian's standard deviation of 1.9 meV, which is four spacings of the lower half of the modes. The modes have Bose–Einstein statistics, and the structure is frozen at every temperature. Anharmonicity, the long free paths of sound waves, any electrons' heat and a film's interfaces are left out.", "known_error": "It usually reads low, and it failed its check on films. For about 55 bulk oxide glasses at room temperature, it gave a median 0.8 of the measured value, and 0.65 to 1.1 for eight in ten. About a quarter of those were measured as diffusivities, which we multiplied by our own heat capacities. For 19 oxide and nitride films the median was 0.8 too, but that range was 0.5 to 1.6, and it predicted the changes between one laboratory's films no better than assuming none. In–Zn and In–Ga–Zn oxides read 0.45 to 0.75, and no oxide of Hf or Zr could be checked. Other temperatures are nearly unchecked, and the cold values can be much lower still, as Si₃N₄'s was at 100 K.", "at_300_k_w_per_m_k": 0.931, "along_x_y_and_z_at_300_k_w_per_m_k": [0.89, 0.733, 1.17], "by_temperature_w_per_m_k": {"100 K": 0.389, "150 K": 0.586, "200 K": 0.734, "250 K": 0.845, "300 K": 0.931, "400 K": 1.05, "500 K": 1.13, "600 K": 1.17}}, "dielectric_response": {"method": "Perturbation theory in r²SCAN+rVV10 by our DFT code, on a shifted 2×2×2 mesh, with the ions' part from the harmonic modes at Γ. One soft mode can dominate that part in a cell.", "known_error": "These weren't themselves checked against measurements. In 356 oxide cells both constants were a median 2% above those of a method in VASP, whose static constant erred by about 25% against measured oxides. That one was 1.6 to 1.8 times too high for five of nine films with much La or Zr, and only 0.4 to 0.6 of the four highest measured constants, those of Nb₂O₅, SrTa₂O₆, LaLuO₃ and a bismuth borate.", "electronic_dielectric_constant": 2.87, "static_dielectric_constant": 5.18, "mean_born_charges_e": {"Al": 2.61, "B": 2.03, "N": -2.07, "O": -1.77, "Si": 3.2}}, "notes_on_the_results": {"caution": ["In this cell, as last relaxed in r²SCAN+rVV10 by our DFT code, boron has only two neighbours within 2 Å at 1 of 14 sites. The learned potential's fast quench often leaves such atoms, which a real glass needn't have. In r²SCAN+rVV10, cells with them typically have a harmonic mode at 1,800 to 2,100 cm⁻¹, which cells without them lack."]}, "run_times": ["r²SCAN+rVV10 relaxation, perturbation theory with a field and Allen–Feldman sums in our DFT code (100 atoms): 345 s on 16 vCPUs (AMD EPYC)."]}